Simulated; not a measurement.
{"series": "Ions by the loss of Cl from GaH₃₋ₙClₙ, in the gas", "what_changes": "the number of H ligands that Cl replaces, n", "about": "These values are gathered from the members' own records, and the series may have further members that aren't given here. A pair of members is compared in the methods that have both. The methods disagree on it if two put it in opposite orders, each by more than any stated margin, and it's otherwise too close to tell if one is within that margin. Signs are counted likewise. A percentage is null where the mean size is within the margin. Agreement between methods doesn't show that they're right.", "quantities": [{"quantity": "the threshold at 0 K of dissociative attachment, with the electron on what is lost, in eV", "methods_and_checks": ["A threshold is the least energy that an electron has to bring for the parts at rest, with no barrier or resonance calculated, and a negative one means that the step gives out energy. Single points in PySCF, in a triple-zeta basis with diffuse functions (quadruple zeta for CCSD(T)), on ωB97X-D3(BJ) structures, with a shared spin–orbit shift and, unless the value is vertical, zero-point energy. A member may never have been made. Each ion has the lowest form that any start reached. Other isomers weren't searched for, and may lie lower. Thresholds of attachment aren't checked against measurements."], "members": [{"member": "e⁻ + GaH2Cl → GaH2 + Cl⁻", "ωB97M-V": 0.97, "PBE0-D3(BJ)": 0.99, "r²SCAN-D4": 0.97, "B2GP-PLYP-D3(BJ)": 1.04, "CCSD(T)": 1.04}, {"member": "e⁻ + GaHCl2 → GaHCl + Cl⁻", "ωB97M-V": 0.74, "PBE0-D3(BJ)": 0.75, "r²SCAN-D4": 0.72, "B2GP-PLYP-D3(BJ)": 0.8, "CCSD(T)": 0.83}], "agreement": {"margin": 0.05, "all methods": {"on_each_member's_sign": {"agree": 2, "disagree": 0}, "on_each_pair's_order": {"agree": 1, "disagree": 0}}, "PBE0-D3(BJ) against ωB97M-V": {"on_each_member's_sign": {"agree": 2, "disagree": 0}, "on_each_pair's_order": {"agree": 1, "disagree": 0}, "mean_difference": 0.015, "mean_absolute_difference_as_percent_of_the_mean_size": 1.8, "mean_absolute_difference_in_changes_between_members_as_percent_of_their_mean_size": 4.3}, "r²SCAN-D4 against ωB97M-V": {"on_each_member's_sign": {"agree": 2, "disagree": 0}, "on_each_pair's_order": {"agree": 1, "disagree": 0}, "mean_difference": -0.01, "mean_absolute_difference_as_percent_of_the_mean_size": 1.2, "mean_absolute_difference_in_changes_between_members_as_percent_of_their_mean_size": 8.7}, "B2GP-PLYP-D3(BJ) against ωB97M-V": {"on_each_member's_sign": {"agree": 2, "disagree": 0}, "on_each_pair's_order": {"agree": 1, "disagree": 0}, "mean_difference": 0.065, "mean_absolute_difference_as_percent_of_the_mean_size": 7.6, "mean_absolute_difference_in_changes_between_members_as_percent_of_their_mean_size": 4.3}, "CCSD(T) against ωB97M-V": {"on_each_member's_sign": {"agree": 2, "disagree": 0}, "on_each_pair's_order": {"agree": 1, "disagree": 0}, "mean_difference": 0.08, "mean_absolute_difference_as_percent_of_the_mean_size": 9.4, "mean_absolute_difference_in_changes_between_members_as_percent_of_their_mean_size": 8.7}}}, {"quantity": "the threshold at 0 K of dissociative ionisation, in eV", "methods_and_checks": ["A threshold is the least energy that an electron has to bring for the parts at rest, with no barrier or resonance calculated, and a negative one means that the step gives out energy. Single points in PySCF, in a triple-zeta basis with diffuse functions (quadruple zeta for CCSD(T)), on ωB97X-D3(BJ) structures, with a shared spin–orbit shift and, unless the value is vertical, zero-point energy. A member may never have been made. Each ion has the lowest form that any start reached. Other isomers weren't searched for, and may lie lower. The check that follows covers only the members that are marked as within it. On 16 measured thresholds of dissociative ionisation (of halomethanes, three hydrides and three carbonyls), ωB97M-V is off by a mean of 0.25 eV (2.1%), which passes the limit of 3% that was set beforehand, as do its trends."], "members": [{"member": "e⁻ + GaH2Cl → GaH2⁺ + Cl + 2 e⁻", "ωB97M-V": 11.52, "PBE0-D3(BJ)": 11.55, "r²SCAN-D4": 11.7, "B2GP-PLYP-D3(BJ)": 11.5, "CCSD(T)": 11.56}, {"member": "e⁻ + GaHCl2 → GaHCl⁺ + Cl + 2 e⁻", "ωB97M-V": 11.83, "PBE0-D3(BJ)": 11.85, "r²SCAN-D4": 11.96, "B2GP-PLYP-D3(BJ)": 11.81, "CCSD(T)": 11.88}], "agreement": {"margin": 0.05, "all methods": {"on_each_member's_sign": {"agree": 2, "disagree": 0}, "on_each_pair's_order": {"agree": 1, "disagree": 0}}, "PBE0-D3(BJ) against ωB97M-V": {"on_each_member's_sign": {"agree": 2, "disagree": 0}, "on_each_pair's_order": {"agree": 1, "disagree": 0}, "mean_difference": 0.025, "mean_absolute_difference_as_percent_of_the_mean_size": 0.2, "mean_absolute_difference_in_changes_between_members_as_percent_of_their_mean_size": 3.2}, "r²SCAN-D4 against ωB97M-V": {"on_each_member's_sign": {"agree": 2, "disagree": 0}, "on_each_pair's_order": {"agree": 1, "disagree": 0}, "mean_difference": 0.155, "mean_absolute_difference_as_percent_of_the_mean_size": 1.3, "mean_absolute_difference_in_changes_between_members_as_percent_of_their_mean_size": 16.1}, "B2GP-PLYP-D3(BJ) against ωB97M-V": {"on_each_member's_sign": {"agree": 2, "disagree": 0}, "on_each_pair's_order": {"agree": 1, "disagree": 0}, "mean_difference": -0.02, "mean_absolute_difference_as_percent_of_the_mean_size": 0.2, "mean_absolute_difference_in_changes_between_members_as_percent_of_their_mean_size": 0.0}, "CCSD(T) against ωB97M-V": {"on_each_member's_sign": {"agree": 2, "disagree": 0}, "on_each_pair's_order": {"agree": 1, "disagree": 0}, "mean_difference": 0.045, "mean_absolute_difference_as_percent_of_the_mean_size": 0.4, "mean_absolute_difference_in_changes_between_members_as_percent_of_their_mean_size": 3.2}}}, {"quantity": "the threshold at 0 K of dissociative attachment, with the electron on what remains, in eV", "methods_and_checks": ["A threshold is the least energy that an electron has to bring for the parts at rest, with no barrier or resonance calculated, and a negative one means that the step gives out energy. Single points in PySCF, in a triple-zeta basis with diffuse functions (quadruple zeta for CCSD(T)), on ωB97X-D3(BJ) structures, with a shared spin–orbit shift and, unless the value is vertical, zero-point energy. A member may never have been made. Each ion has the lowest form that any start reached. Other isomers weren't searched for, and may lie lower. Thresholds of attachment aren't checked against measurements."], "members": [{"member": "e⁻ + GaH2Cl → GaH2⁻ + Cl", "ωB97M-V": 3.37, "PBE0-D3(BJ)": 3.39, "r²SCAN-D4": 3.43, "B2GP-PLYP-D3(BJ)": 3.47, "CCSD(T)": 3.37}, {"member": "e⁻ + GaHCl2 → GaHCl⁻ + Cl", "ωB97M-V": 2.33, "PBE0-D3(BJ)": 2.39, "r²SCAN-D4": 2.45, "B2GP-PLYP-D3(BJ)": 2.42, "CCSD(T)": 2.37}], "agreement": {"margin": 0.05, "all methods": {"on_each_member's_sign": {"agree": 2, "disagree": 0}, "on_each_pair's_order": {"agree": 1, "disagree": 0}}, "PBE0-D3(BJ) against ωB97M-V": {"on_each_member's_sign": {"agree": 2, "disagree": 0}, "on_each_pair's_order": {"agree": 1, "disagree": 0}, "mean_difference": 0.04, "mean_absolute_difference_as_percent_of_the_mean_size": 1.4, "mean_absolute_difference_in_changes_between_members_as_percent_of_their_mean_size": 3.8}, "r²SCAN-D4 against ωB97M-V": {"on_each_member's_sign": {"agree": 2, "disagree": 0}, "on_each_pair's_order": {"agree": 1, "disagree": 0}, "mean_difference": 0.09, "mean_absolute_difference_as_percent_of_the_mean_size": 3.2, "mean_absolute_difference_in_changes_between_members_as_percent_of_their_mean_size": 5.8}, "B2GP-PLYP-D3(BJ) against ωB97M-V": {"on_each_member's_sign": {"agree": 2, "disagree": 0}, "on_each_pair's_order": {"agree": 1, "disagree": 0}, "mean_difference": 0.095, "mean_absolute_difference_as_percent_of_the_mean_size": 3.3, "mean_absolute_difference_in_changes_between_members_as_percent_of_their_mean_size": 1.0}, "CCSD(T) against ωB97M-V": {"on_each_member's_sign": {"agree": 2, "disagree": 0}, "on_each_pair's_order": {"agree": 1, "disagree": 0}, "mean_difference": 0.02, "mean_absolute_difference_as_percent_of_the_mean_size": 0.7, "mean_absolute_difference_in_changes_between_members_as_percent_of_their_mean_size": 3.8}}}]}